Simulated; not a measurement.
{"formula": "Rb3Mn2Cl7", "space_group": "I4/mmm", "property": "lattice thermal conductivity", "of": {"temperature_K": 300}, "method": {"name": "the phonons' Boltzmann equation with three-phonon, four-phonon and isotope scattering but none by spins, and wave-like tunnelling between branches, on forces from r²SCAN+U+rVV10", "program": "The DFT code, phono3py 4.13 and FourPhonon 1.3, with our own scripts for the force constants", "known_error": "In our tests near 300 K, some in PBEsol, crystals that were too anharmonic for this method or had imaginary modes came out at 0.3 to 4 times the measured value."}, "notes": ["An element's sites are numbered in the order in which the structure lists them.", "Wavevectors q are in the reciprocal axes of the conventional cell.", "The remaining notes are on the crystal's structure and ground state.", "In our tests on five chlorides and bromides, the gap in r²SCAN with a U was up to 1.5 eV too narrow.", "r²SCAN+U+rVV10 can choose the wrong magnetic order, or give one to a crystal that really has none."], "caution": "Some of these results are doubtful; see the notes after them.", "structure": {"cell": {"a": 5.03, "c": 26.048}, "sites": [["Rb", "2a", 0, 0, 0], ["Rb", "4e", 0, 0, 0.1815], ["Mn", "4e", 0, 0, 0.4015], ["Cl", "2b", 0, 0, 0.5], ["Cl", "4e", 0, 0, 0.3057], ["Cl", "8g", 0, 0.5, 0.0947]], "relaxed_in": "r²SCAN+U+rVV10 (U = 1.7 eV on Mn)", "starting_structure": "a calculated one from the Materials Project"}, "values": {"conductivity_W_per_m_K": null}, "ground_state": {"method": "r²SCAN+U+rVV10", "program": "dft", "energy_above_hull_meV_per_atom": 0, "magnetic_order": "antiferromagnetic"}, "notes_on_the_results": {"notes": ["The conductivity isn't settled, since at 300 K the calculated widths of its phonons are on average 10.7% of their frequencies, and we trust this perturbation theory only up to 8%. The fitted force constants give no imaginary phonon.", "The solution itself came to 0.78 W/(m K), as a mean over directions. That and the figures below may be far off, and count as no values. In our tests, crystals that were too anharmonic mostly came out at 0.4 to 0.9 times their measured conductivities, but CuI at 4 times. The force constants were fitted to the forces in 40 randomly displaced supercells, with Born charges found by perturbation theory with PBEsol+U, on the crystal as relaxed in that, with a U of 3.9 eV on Mn.", "By direction, the solution came to 0.91 W/(m K) in the plane of a and b, and 0.53 along c.", "The forces are those of the antiferromagnetic state that was calculated, at 0 K. Its spins then have less symmetry than the crystal, so the fit averages the force constants over their domains, and misses the harmonic forces by 0.7%. Heat that the spins carry is left out, and so is their scattering of phonons. That scattering would lower the lattice's part, above all where the spins are disordered. In our test at 300 K, MnF₂, MnO and MnTe, and NiO and Fe₂O₃ with a U, came out at 0.7 to 1.4 times their measured conductivities, but Cr₂O₃ at 3.4 times.", "The heat capacity is 1.45 MJ/(m³ K). In displacements as large as classical thermal motion's, the cubic forces are 24% of the harmonic ones. The strongest bonds set that figure, which says little of a loosely held atom. Over all the modes, most of which carry little heat, the phonons' widths are on average 10.7% of their frequencies. Four-phonon collisions make 20% of the scattering of those that carry the heat.", "Half of the heat is carried by phonons below 46 cm⁻¹, and nine tenths below 193, in a spectrum that reaches 298. Half is carried by free paths of over 2.7 nm, in modes that hold 2.3% of the heat capacity. Half is carried by phonons that are faster than 1.9 km/s, and half by those that live longer than 1.6 ps. These medians follow whichever modes still carry the heat, so more scattering can raise them.", "By frequency, in steps of 25 cm⁻¹ from zero, the shares of the heat are 27, 26, 5, 6, 5, 9, 9, 5, 3 and 4%, with 2% above 250. By branch, counted from the lowest at each wavevector, the first 6 carry 16, 17, 15, 3, 3 and 0%, and the other 30 together 46%.", "These are the 8 modes with the largest shares of the heat on this mesh of 726 wavevectors, each with its number of equivalent wavevectors, its frequency, speed and lifetime, and their joint share: branch 3 at q = (1/11, 0, 1/3), ×8, 27 cm⁻¹, 3.4 km/s, 7.6 ps, 3.7%; branch 3 at q = (1/11, 0, 0), ×4, 24 cm⁻¹, 3.7 km/s, 8.9 ps, 3.4%; branch 3 at q = (0, 0, 1/3), ×2, 18 cm⁻¹, 4.1 km/s, 20 ps, 2.7%; branch 1 at q = (0, 0, 1/3), ×2, 7 cm⁻¹, 1.5 km/s, 130 ps, 2.4%; branch 2 at q = (0, 0, 1/3), ×2, 7 cm⁻¹, 1.5 km/s, 130 ps, 2.4%; branch 2 at q = (1/11, 0, 1/3), ×8, 17 cm⁻¹, 2.4 km/s, 9.4 ps, 2.3%; branch 1 at q = (1/11, 0, 0), ×4, 10 cm⁻¹, 1.9 km/s, 22 ps, 2.0%; branch 3 at q = (1/11, 1/11, 1/3), ×8, 34 cm⁻¹, 3.1 km/s, 4.8 ps, 1.7%. The modes nearest Γ also stand for the longer waves that the mesh misses, so their shares, and those of the lowest frequencies, depend on the mesh. The four-phonon rates are sampled at random, so the lifetime and share of a mode that is scattered mostly that way can be far off.", "It would be 20% higher without four-phonon scattering, the same with one isotope of each element, and 1% lower by relaxation times, which treat every collision as resisting the flow. Tunnelling between modes gives 32% of it, or 0.25 W/(m K), which is left out of the shares of the heat above. Our own correction for the longest sound waves, which phono3py's mesh samples poorly, gives 6% of the conductivity. In grains of 100 nm, whose walls scatter every phonon, it is 0.72 W/(m K), or 92% as much. That includes 0.25 W/(m K) of tunnelling, which was calculated again with the walls' scattering added to the modes' widths. Of the heat in those grains, tunnelling aside, half is carried below 65 cm⁻¹ and nine tenths below 197, and the lowest three branches carry 41%. With tunnelling, the conductivity within such a grain is 0.86 W/(m K) along a, 0.86 along b and 0.43 along c. Tunnelling isn't calculated again for the mean values without four-phonon scattering and with one isotope of each element, but is held at 0.25 W/(m K).", "By the fitted force constants, the lowest optical mode at Γ is 36 cm⁻¹, moving the atoms mostly perpendicular to c, with 57% of its kinetic energy on Rb (57% on Rb2), 30% on Cl (20% on Cl3 and 11% on Cl2) and 13% on Mn; and the lowest mode of the waves that double the cell, at the zone-boundary point q = (0, 0, 1), is 15 cm⁻¹, moving the atoms mostly perpendicular to c, with 41% of its kinetic energy on Rb (24% on Rb2 and 17% on Rb1), 41% on Cl (24% on Cl3 and 10% on Cl2) and 18% on Mn. Under 40 cm⁻¹ the fit can be off by tens of cm⁻¹, and can hide a weak instability. A mode can be low because its atoms are heavy, so these shares needn't show which atom is held most loosely.", "At 300 K its phonons are strongly damped. Heat then also shifts their frequencies, which is left out, and can change the value by a third or more.", "A separate calculation of its harmonic spectrum, by frozen waves, found no imaginary mode at its own wavevectors.", "The remaining notes are on the crystal's structure and ground state.", "Learned potentials relaxed some other structures of this formula and put them higher, and DFT didn't calculate them, so one may still be lower."]}, "run_times": {"this_property": ["Drawing of randomly displaced supercells: 2 s on 4 vCPUs (AMD EPYC).", "r²SCAN+U+rVV10 single point, 44 runs (spin-polarised): from 18 s (72 atoms, 2 k-points) to 2.1 min (120 atoms, 6 k-points) on 16 vCPUs (AMD EPYC), summing to 27 min.", "PBEsol+U single point (24 atoms, 24 k-points, spin-polarised): 19 s on 4 vCPUs (AMD EPYC).", "PBEsol+U single point (24 atoms, 64 k-points, spin-polarised): 13 s on 16 vCPUs (AMD EPYC).", "PBEsol+U relaxation (24 atoms, 24 k-points, spin-polarised, 4 steps): 15 s on 16 vCPUs (AMD EPYC).", "PBEsol+U single point with band energies, 2 runs (24 atoms, 64 k-points, spin-polarised): 22 s (bands at 28 k-points) and 30 s (bands at 40 k-points) on 16 vCPUs (AMD EPYC).", "PBEsol+U DFPT permittivity and Born charges with their ground state (24 atoms, 24 k-points, 48-point k-mesh for the field's response in a reduced basis, spin-polarised): 5.2 min on 16 vCPUs (AMD EPYC).", "phono3py and FourPhonon, phonon Boltzmann transport with three-phonon scattering and randomly sampled four-phonon processes, after a fit of force constants to given forces (12 atoms, 726 three-phonon q-points): 4.7 min on 16 vCPUs (AMD EPYC).", "Together these used 10 vCPU-hours."]}}